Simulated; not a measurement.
{"formula": "Ac5U2S12", "space_group": "C2/m", "property": "orbital make-up of the electronic states", "method": {"name": "r²SCAN+rVV10, with Löwdin's projections of the states", "program": "our DFT code", "known_error": "In our tests on 61 crystals, our DFT code and VASP agreed within 0.05 eV on a centre and 1 point on a share nine times in ten, but another choice of orbitals often changes a share by 10 to 60% of itself, and typically moves a centre by 0.1 eV, or by 0.3 for an early metal's d and 0.7 for a metal's p."}, "notes": ["Our DFT code projects the states on free atoms' orbitals, made orthogonal by Löwdin's method, and our own script averages over energy, so counts and shares are approximate.", "A shell's centre is the mean energy of the middle 80% of its filled states, over all its element's atoms, and its marks are the means around their 10% and 90% points. Its count includes its share of the bonds, so a formally empty shell has one too.", "Energies are from the Fermi level, and states are counted down to −12 eV, or −17 for Ac 6d, U 6d and S 3p. A shell may have gaps between its marks, so its centre is a mean and needn't be a level. Weight in a distant band can pull a mark far out, and the centre too.", "In reality the 5f states of U are much changed by spin–orbit coupling and by correlation, which are left out, so their figures are only a rough guide.", "Densities of states are of both spins, and are converged to about 5%, except beside narrow peaks and in dips. Those at the Fermi level are averaged over about 0.1 eV, so beside a steep edge they take in its tail.", "The rest of the states lies in shells that aren't named, such as most elements' outer s, or in no orbital, as between the atoms. Most metals' empty p shells aren't projected on, so their neighbours' counts and shares take in part of that weight.", "The d shells of Ac and U are wide enough to take in part of the neighbours' states, so their weight in the filled states and at the Fermi level can be too high.", "The f shell of Ac is empty in the free atom, so its count is mixed in from other states, and its weight in the filled states and at the Fermi level depends much on the projection.", "The remaining notes are on the crystal's structure and ground state.", "A partly filled 5f shell has several states in r²SCAN, and a calculation can end in one that is up to 0.1 eV per atom above the lowest, with another gap and another ranking of the magnetic orders.", "The ground state's moments on uranium are the spins alone, without the orbital moments that spin–orbit coupling brings. The real moments on uranium, and their order, may be quite different, or they may vanish.", "r²SCAN puts the filled 5f levels of uranium too high and the empty ones too low, which can close a gap.", "r²SCAN+rVV10 can give a metal moments that are too large, or that the real one lacks, and can choose the wrong order."], "caution": "The crystal's structure or ground state is in some doubt; see the notes after the results.", "values": {"filled_shells": {"Ac 6d": {"electrons_per_atom": 1.7, "centre_eV": null, "lower_mark_eV": null, "upper_mark_eV": -1.9}, "Ac 5f": {"electrons_per_atom": 0.4, "centre_eV": -2.8, "lower_mark_eV": -9.5, "upper_mark_eV": -1.5}, "U 6d": {"electrons_per_atom": 2.5, "centre_eV": null, "lower_mark_eV": null, "upper_mark_eV": -2.5}, "U 5f": {"electrons_per_atom": 2.8, "centre_eV": -1.32, "lower_mark_eV": -3.0, "upper_mark_eV": -0.3}, "S 3p": {"electrons_per_atom": 4.5, "centre_eV": -2.63, "lower_mark_eV": -4.0, "upper_mark_eV": -1.6}}, "states_at_the_fermi_level_per_eV_per_atom": 0.075, "mean_states_per_eV_per_atom_in_ranges_from_the_fermi_level": {"−1.5 to 0 eV": 0.25, "−0.3 to 0 eV": 0.18, "0 to 0.3 eV": 0.058, "0 to 1.5 eV": 0.44}, "shares_at_the_fermi_level_percent": {"U 5f": 77, "U 6d": 11, "S 3p": 8, "Ac 6d": 1, "Ac 5f": 1, "the rest": 3}, "states_at_the_fermi_level_per_eV_per_atom_of_its_element": {"Ac 6d": 0.003, "Ac 5f": 0.002, "U 6d": 0.076, "U 5f": 0.55, "S 3p": 0.009}}, "structure": {"cell": {"a": 16.184, "b": 7.759, "c": 9.393, "beta": 107.42}, "sites": [["Ac", "2a", 0, 0, 0], ["Ac", "4i", 0.2979, 0, 0.1384], ["Ac", "4i", 0.3092, 0, 0.6714], ["U", "4h", 0, 0.2493, 0.5], ["S", "4i", 0.0001, 0, 0.3125], ["S", "4i", 0.498, 0, 0.3007], ["S", "8j", 0.15, 0.2512, 0.07], ["S", "8j", 0.1683, 0.2665, 0.5843]], "relaxed_in": "r²SCAN+rVV10", "starting_structure": "a calculated one from the Alexandria database"}, "ground_state": {"method": "r²SCAN+rVV10", "program": "our DFT code", "energy_above_hull_meV_per_atom": 80, "magnetic_order": "antiferromagnetic", "kind_of_order_is_decided_in_this_method": false}, "notes_on_the_results": {"notes": ["Part of Ac 6d lies far down, among the s bands, which pull its lower mark down to −12.2 eV, and can pull its centre too, which comes out at −4.27 eV, so neither is given as a value.", "Part of U 6d lies far down, among the s bands, which pull its lower mark down to −12.7 eV, and can pull its centre too, which comes out at −5.13 eV, so neither is given as a value.", "Within 1.5 eV of the Fermi level the density of states, per eV and atom and averaged over about 0.1 eV, is highest (1.54) at the upper end of that range. Unaveraged, it is under 0.002, as in a gap or a very light band, from about −1.13 to −0.68 eV.", "The remaining notes are on the crystal's structure and ground state.", "The magnetic order is undecided, since the lowest states are too close to rank with confidence.", "The ground state's bands, in r²SCAN+rVV10, touch or overlap only slightly, and that functional can close a real gap.", "Spin–orbit coupling takes the ground state's density of states at the Fermi level from 0.08 to 0.10 per eV per atom."]}, "run_times": {"this_property": ["Our DFT code, r²SCAN+rVV10 single point with density of states (38 atoms, 60 k-points, 360-point k-mesh for the density of states, spin-polarised): 14 min on 16 vCPUs (Intel Xeon)."]}}